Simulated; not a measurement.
{"formula": "Cu2HgSiTe4", "space_group": "I-42m", "property": "surface energy and band edges", "of": {"face": "(1 0 1)", "terminations": ["Hg, with Te at 0.73 Å beneath it as cut", "Te, with Cu at 0.62 Å beneath it as cut"]}, "method": {"name": "r²SCAN+rVV10 on a slab", "program": "dft"}, "notes": ["The cut breaks 4.9 Cu–Te (2.56 Å) and 4.9 Hg–Te (2.83 Å) bonds per nm², for the two new faces together.", "The slab's two sides differ, so its energy and stress are their means, and any pair of numbers is in the order of the terminations.", "The slab is bare and stoichiometric. A learned potential (PET-OMat) chose its cut.", "The values leave out spin–orbit coupling.", "The remaining notes are on the crystal's structure and ground state.", "The ground state's two gaps alone don't show whether spin–orbit coupling has inverted the bands.", "r²SCAN+rVV10 puts Cu's and Ag's filled d levels too high, so such a compound's gap is typically 0.6 to 1.1 eV too narrow, and can close.", "With spin–orbit coupling a gap in r²SCAN+rVV10 is usually too narrow, unless the bands are inverted, so it needn't be nearer the real one than the gap without."], "caution": "Some of these results are doubtful; see the notes after them.", "values": {"mean_surface_energy_J_per_m2": null, "ionisation_energy_eV": null, "electron_affinity_eV": null}, "structure": {"cell": {"a": 6.117, "c": 11.78}, "sites": [["Cu", "4d", 0, 0.5, 0.25], ["Hg", "2a", 0, 0, 0], ["Si", "2b", 0, 0, 0.5], ["Te", "8i", 0.2295, 0.2295, 0.3646]], "relaxed_in": "r²SCAN+rVV10", "starting_structure": "a calculated one from the Materials Project", "slab": {"atoms": 32, "thickness_A": 21.7, "surface_cell": {"a": 6.12, "b": 7.31, "gamma": 114.7}}}, "ground_state": {"method": "r²SCAN+rVV10", "program": "dft", "energy_above_hull_meV_per_atom": 0, "magnetic_order": "none"}, "notes_on_the_results": {"notes": ["As cut, the slab seems to have an electric field inside, from a polar cut or from charge that passes between its sides, and it wasn't relaxed. Another termination of this face needn't have one. Such a field tilts a slab's levels, and makes its energy depend on its thickness. So its figures are unreliable, and none is given as a value."], "on_the_method": {"known_error": "None applies, since it gives no value."}}, "run_times": {"this_property": ["The learned potential PET-OMat, first guess at the structure, which DFT may not use (8 atoms): 10 s on 4 vCPUs (Intel Xeon).", "The learned potential PET-OMat, screening and relaxations of candidate slabs, 3 runs (at most 128 atoms): from 42 s (1 face) to 3.0 min (12 faces) on 16 vCPUs (Intel Xeon), summing to 4.6 min.", "r²SCAN+rVV10 relaxation in a fixed cell, 11 runs (cell with vacuum): from 1.9 min (24 atoms, 16 k-points, 5 steps) to 24 min (64 atoms, 8 k-points, 5 steps) on 16 vCPUs, summing to 93 min.", "r²SCAN+rVV10 single point, 22 runs: from 25 s (16 atoms, 84 k-points) to 8.9 min (64 atoms, 12 k-points, cell with vacuum) on 16 vCPUs, summing to 67 min.", "r²SCAN+rVV10 single point, 6 runs: from 14 s (8 atoms, 128 k-points) to 2.4 min (24 atoms, 9 k-points, cell with vacuum) on 4 vCPUs (AMD EPYC), summing to 5.5 min.", "r²SCAN+rVV10 single point (64 atoms, 40 k-points, cell with vacuum): 13 min on 32 vCPUs (AMD EPYC).", "r²SCAN+rVV10 single point with band energies, 4 runs (cell with vacuum): from 2.3 min (32 atoms, 25 k-points, bands at 16 k-points) to 30 min (64 atoms, 12 k-points, bands at 17 k-points) on 16 vCPUs, summing to 52 min.", "r²SCAN+rVV10 single point with band energies, 2 runs (8 atoms, bands at 1 k-point): 10 s (75 k-points) and 12 s (5×5×5 k-mesh) on 4 vCPUs (AMD EPYC).", "HSE06 single point with band energies, 2 runs (8 atoms, 75 k-points): 67 s (bands at 3 k-points) and 76 s (bands at 1 k-point) on 16 vCPUs.", "HSE06 single point, 4 runs: from 36 s (8 atoms, 75 k-points) to 17 min (24 atoms, 9 k-points, cell with vacuum) on 16 vCPUs (AMD EPYC), summing to 31 min.", "HSE06 single point, 2 runs (48 atoms, 6 k-points, cell with vacuum): 38 min to 3.4 h each on 32 vCPUs (AMD EPYC).", "Together these used 203 vCPU-hours.", "These runs were for 6 cuts of its faces together."]}}